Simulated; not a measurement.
{"series": "Pt adatoms on Pt(111), with a pseudomorphic cap beneath them", "what_changes": "the cap", "about": "These values are gathered from the members' own records, and the series may have further members that aren't given here. A pair of members is compared in the methods that have both. The methods disagree on it if two put it in opposite orders, each by more than any stated margin, and it's otherwise too close to tell if one is within that margin. Signs are counted likewise. A percentage is null where the mean size is within the margin. Agreement between methods doesn't show that they're right.", "quantities": [{"quantity": "barrier for hopping, in the easiest direction, in eV", "methods_and_checks": [{"for": ["none"], "about": "Plane-wave PAW in the DFT code. Sites and paths were searched on a learned potential that was corrected to each member's first method, and were converged in every semilocal one, while any hybrid's values are single points. A barrier for hopping is the highest saddle on the lowest route that was found from the adatom's lowest site to a copy of it, less that site's energy. On flat faces, mostly of metals, r²SCAN+rVV10's barriers have a median error of 26% against 87 measurements, which misses our mark of 20%."}, {"for": ["1 Cu layer", "1 Ru layer", "2 Ru layers", "1 Ag layer", "2 Ag layers"], "about": "Plane-wave PAW in the DFT code. Sites and paths were searched on a learned potential that was corrected to each member's first method, and were converged in every semilocal one, while any hybrid's values are single points. A barrier for hopping is the highest saddle on the lowest route that was found from the adatom's lowest site to a copy of it, less that site's energy. On flat faces, mostly of metals, r²SCAN+rVV10's barriers have a median error of 26% against 87 measurements, which misses our mark of 20%. No strained, capped, alloyed or partly covered metal was among them."}], "members": [{"member": "none", "note": "Its own record lists a doubt.", "r²SCAN+rVV10": 0.375, "PBEsol": 0.335, "RPBE": 0.316}, {"member": "1 Cu layer", "note": "Its own record lists a doubt.", "r²SCAN+rVV10": 0.134, "PBEsol": 0.126, "RPBE": 0.109}, {"member": "1 Ru layer", "note": "Its own record lists a doubt.", "PBEsol": 0.52, "r²SCAN+rVV10": 0.49, "RPBE": 0.449}, {"member": "2 Ru layers", "r²SCAN+rVV10": 0.486, "PBEsol": 0.47, "RPBE": 0.382}, {"member": "1 Ag layer", "note": "Its own record lists a doubt.", "PBEsol": 0.092, "r²SCAN+rVV10": 0.084, "RPBE": 0.06}, {"member": "2 Ag layers", "note": "Its own record lists a doubt.", "PBEsol": 0.045, "r²SCAN+rVV10": 0.055, "RPBE": 0.098}], "agreement": {"margin": 0.02, "all methods": {"on_each_member's_sign": {"agree": 6, "disagree": 0}, "on_each_pair's_order": {"agree": 12, "disagree": 1, "too_close_to_tell": 2}}, "PBEsol against r²SCAN+rVV10": {"on_each_member's_sign": {"agree": 6, "disagree": 0}, "on_each_pair's_order": {"agree": 14, "disagree": 0, "too_close_to_tell": 1}, "mean_difference": -0.006, "mean_absolute_difference_as_percent_of_the_mean_size": 6.9, "mean_absolute_difference_in_changes_between_members_as_percent_of_their_mean_size": 11.7}, "RPBE against r²SCAN+rVV10": {"on_each_member's_sign": {"agree": 6, "disagree": 0}, "on_each_pair's_order": {"agree": 12, "disagree": 1, "too_close_to_tell": 2}, "mean_difference": -0.035, "mean_absolute_difference_as_percent_of_the_mean_size": 18.2, "mean_absolute_difference_in_changes_between_members_as_percent_of_their_mean_size": 23.6}}}, {"quantity": "adsorption energy, in eV", "methods_and_checks": ["Plane-wave PAW in the DFT code. Sites and paths were searched on a learned potential that was corrected to each member's first method, and were converged in every semilocal one, while any hybrid's values are single points. An adsorption energy is from the clean slab and the free atom, and is negative where the atom binds. Against 26 measured adsorption energies of metal atoms, nearly all on metals, r²SCAN+rVV10's median error is 26% (0.53 eV; always guessing the measured median gives 15%), and it binds too strongly in 21. That misses our mark of 10%."], "members": [{"member": "none", "note": "Its own record lists a doubt.", "r²SCAN+rVV10": -4.844, "PBEsol": -4.994, "RPBE": -3.876}, {"member": "1 Cu layer", "note": "Its own record lists a doubt.", "r²SCAN+rVV10": -5.11, "PBEsol": -5.255, "RPBE": -4.05}, {"member": "2 Cu layers", "note": "Its own record lists a doubt, and the adatom is only metastable on the surface. A rearranged structure has an adsorption energy of -6.28 eV in PBEsol.", "PBEsol": -5.882, "r²SCAN+rVV10": -5.726, "RPBE": -4.345}, {"member": "1 Ru layer", "note": "Its own record lists a doubt.", "PBEsol": -6.595, "r²SCAN+rVV10": -6.339, "RPBE": -5.384}, {"member": "2 Ru layers", "r²SCAN+rVV10": -5.692, "PBEsol": -5.965, "RPBE": -4.723}, {"member": "1 Ag layer", "note": "Its own record lists a doubt.", "PBEsol": -4.25, "r²SCAN+rVV10": -4.025, "RPBE": -3.148}, {"member": "2 Ag layers", "note": "Its own record lists a doubt.", "PBEsol": -4.219, "r²SCAN+rVV10": -3.999, "RPBE": -3.155}], "agreement": {"margin": 0.02, "all methods": {"on_each_member's_sign": {"agree": 7, "disagree": 0}, "on_each_pair's_order": {"agree": 19, "disagree": 1, "too_close_to_tell": 1}}, "PBEsol against r²SCAN+rVV10": {"on_each_member's_sign": {"agree": 7, "disagree": 0}, "on_each_pair's_order": {"agree": 20, "disagree": 1}, "mean_difference": -0.204, "mean_absolute_difference_as_percent_of_the_mean_size": 4.0, "mean_absolute_difference_in_changes_between_members_as_percent_of_their_mean_size": 5.9}, "RPBE against r²SCAN+rVV10": {"on_each_member's_sign": {"agree": 7, "disagree": 0}, "on_each_pair's_order": {"agree": 19, "disagree": 1, "too_close_to_tell": 1}, "mean_difference": 1.01, "mean_absolute_difference_as_percent_of_the_mean_size": 19.7, "mean_absolute_difference_in_changes_between_members_as_percent_of_their_mean_size": 17.7}}}]}